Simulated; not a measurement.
{"formula": "Mg2Ga5", "space_group": "I4/mmm", "property": "optical response and colour of a metal", "method": {"name": "r²SCAN", "program": "dft", "known_error": "In our tests on 21 metals, its reflectance near 633 nm missed the measured one by 4 percentage points in the median, but by 19 to 28 in copper, TiN and AuAl₂, and in an earlier test by 38 in VN."}, "notes": ["The spectrum is that of independent particles, without local fields or spin–orbit coupling. The free electrons' damping isn't calculated, but taken as 0.1 eV. The transitions between bands are smeared by 0.1 eV, and their lifetimes, which would smooth peaks and dips, are left out.", "A reflectance is a flat surface's at normal incidence, and the colour is that of its mirror reflection in daylight. They and ε are means over polarisations. The film is free-standing and has that mean ε, and the sunlight is AM1.5G. The sphere is far smaller than the wavelength, and a value for a range is a mean over photon energy. The dip is the lowest clear local minimum from 390 to 750 nm, and its place is only rough.", "The lowest plasmon is taken as the first energy at which ε₁ rises through zero with an ε₂ under 2, or under 5 if that zero is sharp. The strongest peak of energy loss can lie far higher. Over 8 eV ε₁ often grazes zero, so the plasmon can be many eV wide, and another zero could have counted. Its energy hasn't been tested against measurement."], "values": {"unscreened_plasma_energy_of_free_electrons_eV": 4.91, "least_unscreened_plasma_energy_over_polarisations_eV": 3.71, "polarisation_of_plasmon_and_onset": "across c", "lowest_plasmon_eV": 13.73, "interband_onset_eV": null, "reflectance_percent": {"450 nm": 72, "550 nm": 71, "633 nm": 66, "650 nm": 65}, "permittivity_at_633_nm": {"ε1": 6.9, "ε2": 48}, "dip_in_reflectance": {"wavelength_nm": 720, "reflectance_percent": 61}, "interband_ε2": {"0.5 eV": 44, "0.75 eV": 36, "1 eV": 56, "1.25 eV": 48, "1.5 eV": 35, "2 eV": 49, "3 eV": 22, "5 eV": 3.7}, "colour_CIELAB": {"L*": 87, "a*": -3, "b*": -1, "C*": 3}, "sunlight_absorbed_by_an_opaque_piece_percent": 32, "daylight_through_a_10_nm_film_percent": 7, "width_of_hyperbolic_range_eV": 0.0, "absorption_of_a_small_sphere_in_water_um2_per_um3": {"400 to 700 nm": 6.6, "700 to 1350 nm": 2.8}, "mean_interband_ε2_from_800_to_2500_nm": 44}, "structure": {"cell": {"a": 8.568, "c": 7.067}, "sites": [["Mg", "8h", 0.2008, 0.2008, 0], ["Ga", "4e", 0, 0, 0.2055], ["Ga", "16n", 0, 0.2985, 0.3181]], "relaxed_in": "r²SCAN", "starting_structure": "a calculated one from the Materials Project"}, "ground_state": {"method": "r²SCAN", "program": "dft", "energy_above_hull_meV_per_atom": 0, "magnetic_order": "none"}, "notes_on_the_results": {"notes": ["The free electrons' plasma energy is 4.91 eV (5.4 across c and 3.7 along c). The plasmon is given for light polarised across c, where the crystal conducts best. That polarisation's ε₁ first rises through zero at 0.72 eV, but with an ε₂ of 48 that is too damped to count as a plasmon. The lowest zero that is sharp, or has little loss, is the plasmon at 13.73 eV.", "Up to 8 eV, the mean ε₂ of the transitions between bands has local peaks of 55 at 1.0 eV and 50 at 2.1 eV. For light polarised across c, the ε₂ of the transitions between bands is already over 1 at 0.3 eV, the lowest energy that is looked at, so no onset is given. A clear window, in which it stays under 1 just above the plasmon, is looked for only where the plasmon lies under 5 eV.", "At 633 nm, by axis, ε is −2.3 + 46i across c and 25 + 53i along c. Depending on the polarisation, it reflects 67% across c and 64% along c, a contrast of 3 points.", "The absorption of a small sphere of it in water has no strong, clear peak between 0.5 and 5 eV, but rises to 52 μm² per μm³ by 5 eV. The sphere's plasmon needs ε₁ near −3.5 and a small ε₂.", "From 1.03 eV to 1.71 eV, ε₁ is negative for one polarisation and positive for another, and that is the widest of several such stretches. But to count as hyperbolic it has to be larger in size than ε₂ in both, and no such range is 0.05 eV wide. Within that stretch it comes nearest at 1.32 eV, where ε is −16 + 50i across c and 22 + 32i along c."]}, "run_times": {"this_property": ["r²SCAN single point with independent-particle optics (14 atoms, 6×6×6 k-mesh, 76 empty bands): 27 min on 4 vCPUs (AMD EPYC)."]}}